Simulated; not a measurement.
{"formula": "La6Ir2TeSe3", "space_group": "C2/m", "property": "optical response and colour of a metal", "method": {"name": "r²SCAN+rVV10", "program": "dft", "known_error": "In our tests on 21 metals, its reflectance near 633 nm missed the measured one by 4 percentage points in the median, but by 19 to 28 in copper, TiN and AuAl₂, and in an earlier test by 38 in VN."}, "notes": ["The spectrum is that of independent particles, without local fields or spin–orbit coupling. The free electrons' damping isn't calculated, but taken as 0.1 eV. The transitions between bands are smeared by 0.1 eV, and their lifetimes, which would smooth peaks and dips, are left out.", "A reflectance is a flat surface's at normal incidence, and the colour is that of its mirror reflection in daylight. They and ε are means over polarisations. The film is free-standing and has that mean ε, and the sunlight is AM1.5G. The sphere is far smaller than the wavelength, and a value for a range is a mean over photon energy. The dip is the lowest clear local minimum from 390 to 750 nm, and its place is only rough.", "r²SCAN+rVV10 misplaces the f levels of La, so the transitions from or to them are unreliable.", "The lowest plasmon is taken as the first energy at which ε₁ rises through zero with an ε₂ under 2, or under 5 if that zero is sharp. The strongest peak of energy loss can lie far higher. Over 8 eV ε₁ often grazes zero, so the plasmon can be many eV wide, and another zero could have counted. Its energy hasn't been tested against measurement."], "structure": {"cell": {"a": 18.914, "b": 4.253, "c": 8.954, "beta": 104.97}, "sites": [["La", "4i", 0.1751, 0, 0.5732], ["La", "4i", 0.1755, 0, 0.1149], ["La", "4i", 0.485, 0, 0.7289], ["Ir", "4i", 0.3311, 0, 0.6643], ["Te", "2a", 0, 0, 0], ["Se", "2c", 0, 0, 0.5], ["Se", "4i", 0.3422, 0, 0.1606]], "relaxed_in": "r²SCAN+rVV10", "starting_structure": "a calculated one from the Alexandria database"}, "values": {"unscreened_plasma_energy_of_free_electrons_eV": 1.93, "least_unscreened_plasma_energy_over_polarisations_eV": 1.25, "polarisation_of_plasmon_and_onset": "in the direction in which the crystal conducts best", "lowest_plasmon_eV": 11.41, "interband_onset_eV": null, "reflectance_percent": {"450 nm": 36, "550 nm": 29, "633 nm": 23, "650 nm": 22}, "permittivity_at_633_nm": {"ε1": 6.7, "ε2": 3.2}, "dip_in_reflectance": {"wavelength_nm": 750, "reflectance_percent": 21}, "interband_ε2": {"0.5 eV": 36, "0.75 eV": 27, "1 eV": 13, "1.25 eV": 7.5, "1.5 eV": 4.9, "2 eV": 3.1, "3 eV": 11, "5 eV": 9.5}, "colour_CIELAB": {"L*": 60, "a*": -3, "b*": -10, "C*": 11}, "sunlight_absorbed_by_an_opaque_piece_percent": 64, "daylight_through_a_10_nm_film_percent": 58, "width_of_hyperbolic_range_eV": 0.0, "absorption_of_a_small_sphere_in_water_um2_per_um3": {"400 to 700 nm": 7.6, "700 to 1350 nm": 11}, "mean_interband_ε2_from_800_to_2500_nm": 16}, "ground_state": {"method": "r²SCAN+rVV10", "program": "dft", "energy_above_hull_meV_per_atom": 22, "magnetic_order": "none"}, "notes_on_the_results": {"notes": ["The free electrons' plasma energy is 1.93 eV (2.3 along b, 2.1 along c and 1.2 perpendicular to the bc plane). The plasmon is given for light polarised in the direction in which the crystal conducts best. That polarisation's ε₁ first rises through zero at 1.51 eV, but with an ε₂ of 4.6 that is too damped to count as a plasmon. With such a loss a zero counts only if its width is under a fifth of its energy, and this one's width is 0.55 eV. The lowest zero that is sharp, or has little loss, is the plasmon at 11.41 eV.", "Up to 8 eV, the mean ε₂ of the transitions between bands has a local peak of 12 at 3.2 eV. For light polarised in the direction in which the crystal conducts best, the ε₂ of the transitions between bands is already over 1 at 0.3 eV, the lowest energy that is looked at, so no onset is given. A clear window, in which it stays under 1 just above the plasmon, is looked for only where the plasmon lies under 5 eV.", "At 633 nm, depending on the polarisation, the reflectance runs from 21 to 24%, a contrast of 2 points by the unrounded values.", "Between 0.5 and 5 eV, a small sphere of it in water absorbs with its most prominent peak at 1.35 eV, where its cross-section for each volume is 17 μm² per μm³ and ε is −1.1 + 4.7i for the polarisation that absorbs most. By 5 eV that cross-section has risen further, to 42. The sphere's plasmon needs ε₁ near −3.5 and a small ε₂.", "From 0.3 eV, the lowest energy that is looked at, to 1.51 eV, ε₁ is negative for one polarisation and positive for another, and that is the widest of several such stretches. But to count as hyperbolic it has to be larger in size than ε₂ in both, and no such range is 0.05 eV wide. Within that stretch it comes nearest at 1.10 eV, where ε is −7.0 + 11i along b and 4.3 + 6.8i at 19° from a."]}, "run_times": {"this_property": ["r²SCAN+rVV10 single point with independent-particle optics (12 atoms, 200 k-points, 100-point k-mesh for the optics, 260 bands, k·p interpolation between the k-points): 1.8 min on 16 vCPUs (AMD EPYC)."]}}